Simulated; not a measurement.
{"formula": "Cs2MnP2O7", "space_group": "Pnma", "property": "lattice thermal conductivity", "of": {"temperature_K": 600}, "method": {"name": "the phonons' Boltzmann equation with three-phonon, four-phonon and isotope scattering but none by spins, and wave-like tunnelling between branches, on forces from r²SCAN+U", "program": "The DFT code, phono3py 4.13 and FourPhonon 1.3, with our own scripts for the force constants", "known_error": "In our tests near 300 K, some in PBEsol, crystals that were too anharmonic for this method or had imaginary modes came out at 0.3 to 4 times the measured value."}, "notes": ["The crystal is taken as perfectly ordered, and any mixing of its elements on one kind of site, as in a solid solution, would usually lower the conductivity, and greatly if their masses differ widely.", "An element's sites are numbered in the order in which the structure lists them.", "Wavevectors q are in the reciprocal axes of the conventional cell.", "The remaining notes are on the crystal's structure and ground state.", "In our tests on oxides of divalent Mn or Ni, the gap in r²SCAN with a U was mostly too narrow, by up to 1.8 eV.", "r²SCAN+U can choose the wrong magnetic order, or give one to a crystal that really has none."], "caution": "Some of these results are doubtful; see the notes after them.", "structure": {"cell": {"a": 16.363, "b": 5.412, "c": 9.879}, "sites": [["Cs", "4c", 0.0801, 0.25, 0.1531], ["Cs", "4c", 0.3867, 0.25, 0.0275], ["Mn", "4c", 0.3134, 0.25, 0.3896], ["P", "4c", 0.0847, 0.25, 0.7727], ["P", "4c", 0.2593, 0.25, 0.7267], ["O", "4c", 0.0141, 0.25, 0.6754], ["O", "4c", 0.1656, 0.25, 0.6719], ["O", "4c", 0.3102, 0.25, 0.5983], ["O", "8d", 0.0922, 0.0157, 0.8571], ["O", "8d", 0.229, 0.5164, 0.3102]], "relaxed_in": "r²SCAN+U (U = 1.7 eV on Mn)", "starting_structure": "a calculated one from the Materials Cloud three-dimensional crystals database, as copied in the data set Massive Atomic Diversity"}, "values": {"conductivity_W_per_m_K": null}, "ground_state": {"method": "r²SCAN+U", "program": "dft", "energy_above_hull_meV_per_atom": 0, "magnetic_order": "antiferromagnetic"}, "notes_on_the_results": {"notes": ["The conductivity isn't settled, since the calculation gives its phonons a mean width of 34.7% of their frequencies, counting none as over 100%, which is too wide for the method, whose limit is 8%. That width may be the method's error, since the crystal has stiff bonds, with phonons up to 1206 cm⁻¹, and where such bonds swing, as in a molecular ion, this method can overstate four-phonon scattering. Without four-phonon scattering, whose calculated rates are unsure once they are so high, the mean width would be 7.9%. The fitted force constants give no imaginary phonon.", "The solution itself came to 0.66 W/(m K), as a mean over directions. That and the figures below may be far off, and count as no values. In our tests, crystals that were too anharmonic mostly came out at 0.4 to 0.9 times their measured conductivities, but CuI at 4 times. The force constants were fitted to the forces in 18 randomly displaced supercells, with Born charges found by perturbation theory with PBEsol+U, on the crystal as relaxed in that, with a U of 3.9 eV on Mn.", "By direction, the solution came to 0.56 W/(m K) along a, 0.79 along b and 0.64 along c.", "The forces are those of the antiferromagnetic state that was calculated, at 0 K. Its spins then have less symmetry than the crystal, so the fit averages the force constants over their domains, and misses the harmonic forces by 0.1%. Heat that the spins carry is left out, and so is their scattering of phonons. That scattering would lower the lattice's part, above all where the spins are disordered. In our test at 300 K, MnF₂, MnO and MnTe, and NiO and Fe₂O₃ with a U, came out at 0.7 to 1.4 times their measured conductivities, but Cr₂O₃ at 3.4 times.", "The heat capacity is 2.01 MJ/(m³ K). In displacements as large as classical thermal motion's, the cubic forces are 21% of the harmonic ones. The strongest bonds set that figure, which says little of a loosely held atom. Over all the modes, most of which carry little heat, the phonons' widths are on average 34.7% of their frequencies, and would be 7.9% without four-phonon scattering. Four-phonon collisions make 50% of the scattering of those that carry the heat.", "Half of the heat is carried by phonons below 138 cm⁻¹, and nine tenths below 569, in a spectrum that reaches 1206 and whose widest gap runs from 738 to 854. Half is carried by free paths of over 0.39 nm, in modes that hold 3.3% of the heat capacity. Half is carried by phonons that are faster than 1.7 km/s, and half by those that live longer than 0.23 ps. These medians follow whichever modes still carry the heat, so more scattering can raise them.", "By frequency, in steps of 100 cm⁻¹ from zero, the shares of the heat are 45, 26, 9, 1, 1, 11, 1, 1 and 4%, with 2% above 900. By branch, counted from the lowest at each wavevector, the first 6 carry 9, 10, 6, 1, 4 and 1%, and the other 138 together 68%.", "These are the 8 modes with the largest shares of the heat on this mesh of 105 wavevectors, each with its number of equivalent wavevectors, its frequency, speed and lifetime, and their joint share: branch 3 at q = (0, 0, 1/5), ×2, 23 cm⁻¹, 3.0 km/s, 3.5 ps, 5.0%; branch 2 at q = (1/3, 0, 0), ×2, 12 cm⁻¹, 1.9 km/s, 8.0 ps, 4.8%; branch 1 at q = (0, 0, 1/5), ×2, 12 cm⁻¹, 1.6 km/s, 9.7 ps, 4.1%; branch 5 at q = (1/3, 0, 1/5), ×4, 33 cm⁻¹, 2.7 km/s, 1.7 ps, 3.6%; branch 1 at q = (1/3, 1/7, 0), ×4, 20 cm⁻¹, 1.8 km/s, 1.7 ps, 1.9%; branch 2 at q = (1/3, 0, 1/5), ×4, 17 cm⁻¹, 1.6 km/s, 2.0 ps, 1.6%; branch 45 at q = (1/3, 2/7, 2/5), ×8, 144 cm⁻¹, 4.3 km/s, 0.17 ps, 1.4%; branch 9 at q = (0, 1/7, 1/5), ×4, 46 cm⁻¹, 1.9 km/s, 0.90 ps, 1.1%. The modes nearest Γ also stand for the longer waves that the mesh misses, so their shares, and those of the lowest frequencies, depend on the mesh. The four-phonon rates are sampled at random, so the lifetime and share of a mode that is scattered mostly that way can be far off.", "It would be 32% higher without four-phonon scattering, the same with one isotope of each element, and the same by relaxation times, which treat every collision as resisting the flow. Tunnelling between modes gives 86% of it, or 0.57 W/(m K), which is left out of the shares of the heat above. In grains of 100 nm, whose walls scatter every phonon, it is 0.66 W/(m K), or 100% as much. That includes 0.57 W/(m K) of tunnelling, which was calculated again with the walls' scattering added to the modes' widths. Of the heat in those grains, tunnelling aside, half is carried below 143 cm⁻¹ and nine tenths below 570, and the lowest three branches carry 24%. With tunnelling, the conductivity within such a grain is 0.55 W/(m K) along a, 0.79 along b and 0.64 along c. Tunnelling isn't calculated again for the mean values without four-phonon scattering and with one isotope of each element, but is held at 0.57 W/(m K).", "By the fitted force constants, the lowest optical mode at Γ is 28 cm⁻¹, moving the atoms mostly along b, with 50% of its kinetic energy on Cs (32% on Cs2 and 18% on Cs1), 29% on O and 12% on P; and the lowest mode of the waves that double the cell, at q = (1/2, 0, 0), is 17 cm⁻¹, moving the atoms mostly along b, with 55% of its kinetic energy on Cs (28% on Cs2 and 27% on Cs1), 24% on O and 11% on P. Under 40 cm⁻¹ the fit can be off by tens of cm⁻¹, and can hide a weak instability. A mode can be low because its atoms are heavy, so these shares needn't show which atom is held most loosely.", "At 600 K its phonons are strongly damped. Heat then also shifts their frequencies, which is left out, and can change the value by a third or more. The widths and the four-phonon share may be too high, and the conductivity too low, since the crystal has stiff bonds, with phonons up to 1206 cm⁻¹, and where such bonds swing, as in a molecular ion, this method can overstate four-phonon scattering.", "A separate calculation of its harmonic spectrum, by frozen waves, found no imaginary mode at its own wavevectors."]}, "run_times": {"this_property": ["Drawing of randomly displaced supercells: 8 s on 4 vCPUs (AMD EPYC).", "r²SCAN+U single point, 22 runs (spin-polarised): from 75 s (288 atoms, 1 k-point) to 11 min (480 atoms, 2 k-points) on 16 vCPUs (Intel Xeon), summing to 1.7 h.", "PBEsol+U single point, 2 runs (96 atoms, spin-polarised): 55 s (8 k-points) and 68 s (24 k-points) on 16 vCPUs (Intel Xeon).", "PBEsol+U relaxation (96 atoms, 8 k-points, spin-polarised, 7 steps): 81 s on 16 vCPUs (Intel Xeon).", "PBEsol+U single point with band energies, 2 runs (96 atoms, 24 k-points, spin-polarised): 99 s (bands at 6 k-points) and 3.3 min (bands at 38 k-points) on 16 vCPUs (Intel Xeon).", "PBEsol+U DFPT permittivity and Born charges with their ground state (96 atoms, 8 k-points, further k-points of its own for the field's response, spin-polarised): 6.8 min on 16 vCPUs (Intel Xeon).", "phono3py and FourPhonon, phonon Boltzmann transport with three-phonon scattering and randomly sampled four-phonon processes, after a fit of force constants to given forces (48 atoms, 105 three-phonon q-points): 14 min on 16 vCPUs (Intel Xeon).", "Together these used 35 vCPU-hours."]}}